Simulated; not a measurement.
{"formula": "Co2PdGe2", "space_group": "P4/mbm", "property": "band gap", "method": {"name": "HSE06, without phonons or spin–orbit coupling", "program": "dft", "known_error": "In our tests HSE06 closed several narrow gaps, of up to 0.3 eV, and an optical one of 0.75 eV. A zero can also be false where the real crystal has a lower symmetry."}, "notes": ["The remaining notes are on the crystal's structure and ground state.", "r²SCAN puts the magnetic metals Cr, Fe and Co too low in energy beside many of their compounds, so one that has been made can seem unstable, most of all where that element is among its competing phases.", "r²SCAN can give a metal moments that are too large, or that the real one lacks, and can choose the wrong order."], "values": {"band_gap_eV": 0.0, "sizes_of_the_largest_moments_within_atomic_spheres_μB": {"Co": 1.29}}, "structure": {"cell": {"a": 6.799, "c": 2.756}, "sites": [["Co", "4g", 0.1401, 0.6401, 0], ["Pd", "2b", 0, 0, 0.5], ["Ge", "4h", 0.3458, 0.8458, 0.5]], "relaxed_in": "r²SCAN", "starting_structure": "a calculated one from the Alexandria database"}, "ground_state": {"method": "r²SCAN", "program": "dft", "energy_above_hull_meV_per_atom": 141, "band_gap_eV": 0.0, "magnetic_order": "antiferromagnetic"}, "run_times": {"this_property": ["HSE06 single point with band energies (10 atoms, 108 k-points, bands at 8 k-points, spin-polarised): 69 s on 16 vCPUs (AMD EPYC).", "HSE06 single point (10 atoms, 108 k-points, spin-polarised): 49 s on 16 vCPUs (AMD EPYC).", "Together these used 31 vCPU-minutes."]}}